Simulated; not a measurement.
{"formula": "C18H26N2O10P2", "space_group": "P-1", "property": "spin–orbit splittings at the band edges", "method": {"name": "r²SCAN with spin–orbit coupling", "program": "dft", "known_error": "In our tests on 11 semiconductors with no atom heavier than tellurium, r²SCAN's split-off energies were typically 5% under the measured ones (in Carrier and Wei, arXiv:cond-mat/0403409), while its gaps are usually too narrow, and its spin splittings have had only one test against measurement (Sakano et al., arXiv:1205.3005)."}, "notes": ["The bands, and so the gap, were made self-consistent with spin–orbit coupling, with no atom moved.", "The crystal has an inversion, which with time reversal keeps every level twofold, so no band's spins are split.", "Coordinates of k are in the reciprocal axes of the conventional cell.", "The remaining notes are on the crystal's structure and ground state.", "In a crystal of molecules, the gap in r²SCAN+rVV10 was typically 35 to 45% narrower than by G₀W₀ in our tests."], "structure": {"cell": {"a": 7.482, "b": 8.622, "c": 8.642, "alpha": 72.52, "beta": 74.46, "gamma": 88.53}, "sites": [["C", "2i", -0.0115, 0.4756, 0.2655], ["C", "2i", 0.0077, 0.3107, 0.3041], ["C", "2i", 0.0974, 0.9736, 0.5067], ["C", "2i", 0.1087, 0.7933, 0.5474], ["C", "2i", 0.2368, 0.7239, 0.4412], ["C", "2i", 0.2508, 0.5574, 0.4852], ["C", "2i", 0.3021, 0.7849, 0.9112], ["C", "2i", 0.39, 0.6512, 0.842], ["C", "2i", 0.4005, 0.9522, 0.8202], ["H", "2i", 0.0708, 0.5618, 0.1513], ["H", "2i", 0.0732, 0.9672, 0.125], ["H", "2i", 0.1109, 0.2639, 0.2176], ["H", "2i", 0.1463, 0.3362, 0.672], ["H", "2i", 0.1276, 0.0124, 0.6072], ["H", "2i", 0.1564, 0.7843, 0.9084], ["H", "2i", 0.202, 0.0344, 0.3896], ["H", "2i", 0.3003, 0.7499, 0.0442], ["H", "2i", 0.3292, 0.7977, 0.3241], ["H", "2i", 0.3485, 0.4964, 0.4085], ["H", "2i", 0.3579, 0.4127, 0.8924], ["H", "2i", 0.4239, 0.9822, 0.6836], ["H", "2i", 0.4636, 0.0468, 0.1559], ["P", "2i", 0.2713, 0.1119, 0.8863], ["O", "2i", 0.1098, 0.1458, 0.806], ["O", "2i", 0.1891, 0.0424, 0.0853], ["O", "2i", 0.3093, 0.5069, 0.9384], ["O", "2i", 0.4021, 0.2567, 0.8468], ["O", "2i", 0.4836, 0.3264, 0.2865], ["N", "2i", 0.1382, 0.4627, 0.63]], "relaxed_in": "r²SCAN+rVV10", "starting_structure": "a measured one from the Crystallography Open Database"}, "values": {"r²SCAN_gap_without_the_coupling_eV": 3.46, "r²SCAN_gap_with_the_coupling_eV": 3.46, "valence_top_at": "zone-boundary point k = (0.5, −0.5, 0)", "conduction_bottom_at": "zone-boundary point k = (0, 0.5, 0)", "valence_spin_splitting_meV": 0, "valence_spin_splitting_coefficient_α_eV_Å": 0, "conduction_spin_splitting_meV": 0, "conduction_spin_splitting_coefficient_α_eV_Å": 0}, "ground_state": {"method": "r²SCAN+rVV10", "program": "dft", "energy_above_hull_meV_per_atom": 146, "magnetic_order": "none"}, "notes_on_the_results": {"notes": ["Without the coupling, neither edge is a threefold level that lies clear of the other bands, so no split-off energy is given."]}, "run_times": {"this_property": ["r²SCAN single point, 2 runs (58 atoms): 6 s (18 k-points) and 22 s (96 k-points) on 16 vCPUs (Intel Xeon).", "r²SCAN single point with band energies, 3 runs (58 atoms, 18 k-points): from 7 s (bands at 15 k-points) to 18 s (bands at 30 k-points) on 16 vCPUs, summing to 37 s.", "r²SCAN+SOC single point with band energies (58 atoms, 18 k-points, with a search for the band edges over many further k-points): 24 s on 16 vCPUs (Intel Xeon).", "Together these used 24 vCPU-minutes."]}}